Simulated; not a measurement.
{"formula": "Li7Sn3", "space_group": "P2_1/m", "property": "Mössbauer parameters", "of": {"nucleus": "119Sn"}, "method": {"name": "r²SCAN", "program": "dft", "known_error": "In our tests its isomer shifts missed 27 measured ones by 0.12 mm/s on average, and its splittings were typically a quarter off, and too large for tin(II)."}, "notes": ["The parameters are for atoms at rest. Velocities are for the γ ray of 23.87 keV. The splitting has the sign of eQVzz, for the excited level's tabulated quadrupole moment Q of −132 mb (Stone, IAEA, INDC(NDS)-0833, 2021). A site's number counts its element's sites in the structure's order.", "The isomer shift is against CaSnO₃ or SnO₂, from the density at the nucleus by a straight line that is fitted to the measured shifts of 27 sites. How well it ranks similar crystals hasn't been tested.", "Spin–orbit coupling is left out, which can move the gradients at and beside Sn. In our tests it moved some heavy elements' by next to nothing, and Bi's in Bi₂Se₃ by over half.", "Where the asymmetry is near 1, the signs and Vzz's axis say little."], "values": {"sites": {"Sn1": {"isomer_shift_mm_per_s": 2.01, "quadrupole_splitting_mm_per_s": 0.98, "Vzz_1e21_V_per_m2": 10.3, "asymmetry": 0.98}, "Sn2": {"isomer_shift_mm_per_s": 1.91, "quadrupole_splitting_mm_per_s": -1.18, "Vzz_1e21_V_per_m2": 13.8, "asymmetry": 0.44, "Vzz_axis": "along its bonds to Li and Sn"}, "Sn3": {"isomer_shift_mm_per_s": 1.88, "quadrupole_splitting_mm_per_s": -1.19, "Vzz_1e21_V_per_m2": 14.0, "asymmetry": 0.38, "Vzz_axis": "along its bonds to Li and Sn"}}, "mean_isomer_shift_mm_per_s": 1.93}, "structure": {"cell": {"a": 8.52, "b": 4.726, "c": 9.409, "beta": 106.06}, "sites": [["Li", "2e", 0.0041, 0.25, 0.3779], ["Li", "2e", 0.1858, 0.25, 0.1648], ["Li", "2e", 0.2026, 0.25, 0.6801], ["Li", "2e", 0.4005, 0.25, 0.9852], ["Li", "2e", 0.3994, 0.25, 0.4644], ["Li", "2e", 0.6042, 0.25, 0.2756], ["Li", "2e", 0.9936, 0.25, 0.8705], ["Sn", "2e", 0.5975, 0.25, 0.7745], ["Sn", "2e", 0.8026, 0.25, 0.5681], ["Sn", "2e", 0.8036, 0.25, 0.0827]], "relaxed_in": "r²SCAN", "starting_structure": "a measured one from the Crystallography Open Database"}, "ground_state": {"method": "r²SCAN", "program": "dft", "energy_above_hull_meV_per_atom": 0, "magnetic_order": "none"}, "notes_on_the_results": {"notes": ["At Sn1 the asymmetry is so near 1 that the quadrupole splitting and Vzz have no sign.", "By Löwdin's projections, Sn1's valence shell holds 1.51 s and 3.41 p electrons, of which the p orbital along the axis of Vzz holds 0.94 electrons, and the two across it 1.24 each on average; Sn2's valence shell holds 1.53 s and 3.84 p electrons, of which the p orbital along the axis of Vzz holds 1.04 electrons, and the two across it 1.40 each on average; Sn3's valence shell holds 1.52 s and 3.85 p electrons, of which the p orbital along the axis of Vzz holds 1.03 electrons, and the two across it 1.41 each on average. These counts move charge from anions to cations, so they compare only between sites with like neighbours, and to about 0.03 electron. In our tests such counts followed large changes of a gradient, but not always those of about 10%. In a few test crystals an s electron was worth about +3.6 mm/s of shift, and a p electron −0.4."]}, "run_times": {"this_property": ["r²SCAN single point with electric field gradients, 2 runs (20 atoms): 11 s (252 k-points) and 23 s (540 k-points) on 16 vCPUs (AMD EPYC).", "r²SCAN single point (20 atoms, 252 k-points): 21 s on 16 vCPUs (AMD EPYC).", "Together these used 15 vCPU-minutes."]}}